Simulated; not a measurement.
{"formula": "SnSe", "space_group": "Pnma", "property": "point defect", "of": {"defect": "Se vacancy"}, "method": {"name": "r²SCAN+rVV10 supercell at one k-point, searched from several starting structures in PBEsol, corrected for its size, and set against HSE06's band edges, with the energies of the states that are stable or nearly so from a larger supercell of 96 atoms", "program": "VASP 6.6.1, with our DFT code for the band edges and the permittivity, and pydefect 0.10.1 for the correction", "known_error": "Seven anion vacancies' levels were 0.6 eV from measured ones on average; formation energies were 0.5 eV off for Schottky and Frenkel pairs, nearly all in halides, and a like calculation of neutral oxygen vacancies was 0.8 eV off; those tests had no larger supercell."}, "notes": ["Charges from +2 to 0 were calculated, in a supercell of 48 atoms whose images lie 10.0 Å apart. There, at one mean-value k-point, away from Γ, VASP relaxed seven defect structures with PBEsol, and then, with r²SCAN+rVV10, the best at each charge that the defect held. A relaxation stops, often at its first step in the second functional, once it is predicted to gain under 4 meV more in the first or 8 meV in the second, and that gain is counted. One that runs out of steps may have up to 50 meV left. The size correction (after Kumagai and Oba) uses a static permittivity of 26 to 37 by axis."], "caution": "Some of these results are doubtful; see the notes after them.", "structure": {"cell": {"a": 11.528, "b": 4.121, "c": 4.577}, "sites": [["Sn", "4c", 0.1179, 0.25, 0.1162], ["Se", "4c", 0.3536, 0.25, 0.0145]], "relaxed_in": "r²SCAN+rVV10", "starting_structure": "a calculated one from the Materials Project"}, "values": {"host_band_gap_eV": 1.04, "stable_charges": [2, 0], "further_charges_may_be_stable": true, "transition_levels": [{"charges": "+2/0", "above_valence_band_eV": 0.55, "below_conduction_band_eV": 0.49}], "formation_energy_with_fermi_level_at_valence_band_top_eV": {"+2": 0.39, "+1": 1.13, "0": 1.5}, "formation_energy_with_fermi_level_in_mid_gap_eV": 1.43, "growth_for_these_energies": {"favours_the_defect": "most", "chemical_potentials_from_elements_at_0_K_eV": {"Se": -0.96}, "in_equilibrium_with": ["elemental Sn"]}, "opposite_growth": {"chemical_potentials_from_elements_at_0_K_eV": {"Se": -0.37}, "in_equilibrium_with": ["solid SnSe₂ from the Materials Project"], "adds_to_formation_energy_eV": 0.58}, "capture_of_a_carrier": {"charge_before": 1, "captures": "electron", "zero_phonon_line_eV": 0.68, "relaxation_energy_eV": 0.44, "mean_phonon_energy_meV": 6, "huang_rhys_factor": 77.4, "classical_barrier_to_nonradiative_capture_eV": 0.03, "emission_peak_if_radiative_eV": null, "emission_width_at_300_K_eV": null}}, "ground_state": {"method": "r²SCAN+rVV10", "program": "our DFT code", "energy_above_hull_meV_per_atom": 0, "magnetic_order": "none"}, "notes_on_the_results": {"notes": ["Aligned by the mean electrostatic potential, HSE06's valence-band top lies 0.12 eV below r²SCAN+rVV10's, and its conduction-band bottom 0.06 eV above r²SCAN+rVV10's, whose gap is 0.87 eV with the supercell's settings. These values leave out spin–orbit coupling, which narrows the ground state's gap by 0.03 eV. Unless it is said below, a deep level stays put while those edges move, so its depth changes by that edge's shift.", "With r²SCAN+rVV10, VASP also relaxed the states that are stable or nearly so in a larger supercell, of 96 atoms whose images lie 14.7 Å apart, and corrected them likewise. That changed their energies by +0.04 eV at +2, +0.13 eV at +1 and +0.05 eV at 0. The results include those changes, while the structures, the relaxation that follows a capture and any other state's energy are the first cell's. Counting from the valence-band top, the first cell alone gave (+2/0) at 0.55 eV.", "The level (+2/0) takes more than one electron at once (negative U), and there the charge +1 lies 0.19 eV higher.", "At a charge of +2, its 3 nearest Sn (at first 2.77 Å away) move by 0.3 to 0.6 Å outwards. At a charge of 0, its 3 nearest Sn (at first 2.77 Å away) move by 0.1 to 0.4 Å inwards.", "At a charge of +1 the defect can capture an electron from the conduction-band bottom, which frees 0.68 eV. The atoms then move, by 11.9 amu^½ Å in mass-weighted distance, and give 0.44 eV to phonons, so the emission peaks at 0.24 eV. Of that relaxation, 0.05 eV is the correction for the cell's size, mostly for the ions' polarisation beyond it. The motion and its forces are only those within the cell. By the forces that set off that motion, the phonons' mean energy is 6 meV, and so the Huang–Rhys factor is 77. That makes the band 0.12 eV wide at half its height in the cold, and 0.36 eV at 300 K. The two states' parabolas cross 0.03 eV up, which is the classical barrier to capture without light. Any error in HSE06's gap passes into these energies. This capture is at the level (+1/0), 0.36 eV above the valence-band top and 0.68 eV below the conduction-band bottom. That isn't among the levels above, since the state at a charge of +1 misses being stable by 0.19 eV where it comes nearest. In that state, with one unpaired electron, its 3 nearest Sn (at first 2.77 Å away) move by up to 0.5 Å outwards and 0.1 Å inwards. Stiff modes rule the phonons' mean energy, so the Huang–Rhys factor is a lower bound. By these energies so much of what the capture frees goes to phonons that it would hardly give light, so its peak and width are only for information. In our tests in GaN, this method's emission peaks were 0.15 to 0.9 eV too low.", "No run was made at a negative charge, since the search stops where PBEsol shows no level of the defect's own for more electrons, so such a state isn't ruled out.", "With the Fermi level at the conduction-band bottom, Sn on Se's site and a distant vacancy of Sn together cost 0.7 eV less, so there this vacancy may turn into such a pair.", "The remaining notes are on the crystal's structure and ground state.", "At its size, the gap in r²SCAN+rVV10 is typically 20 to 40% too narrow, by our tests, and can be under half the real one."]}, "run_times": {"this_property": ["Our DFT code, r²SCAN single point, 2 runs (8 atoms): 13 s (192 k-points) and 19 s (48 k-points) on 4 vCPUs.", "Our DFT code, r²SCAN single point with band energies, 4 runs (8 atoms): from 7 s (96 k-points, bands at 4 k-points) to 11 s (48 k-points, bands at 50 k-points) on 4 vCPUs, summing to 35 s.", "Our DFT code, HSE06 single point with band energies (8 atoms, 72 k-points, bands at 7 k-points): 93 s on 16 vCPUs (AMD EPYC).", "Our DFT code, r²SCAN DFPT Γ-point phonons, permittivity and Born charges with their ground state (8 atoms, 100 k-points, 440-point k-mesh for the density and further k-points of its own for the field's response): 1.7 min on 16 vCPUs (AMD EPYC).", "pydefect, finite-size charge corrections, 9 runs: 2 to 3 s each on 4 vCPUs (AMD EPYC), summing to 21 s.", "Its runs, timed or not, include those on the perfect crystal, and any on an element, but not those behind its hull of competing phases."]}}